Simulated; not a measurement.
{"material": "amorphous SiO₂/largely crystalline HfO₂ with an oxide layer of 50% Tc and 50% Yb", "family": "dipole layers between amorphous silica and largely crystalline hafnia", "design": {"dopant": "Tc", "codopant": "Yb", "share": 50}, "added_cations_1e14_per_cm2": {"Tc": 3.63, "Yb": 3.63}, "method": "Learned potentials made this structure. NEP89 quenched the two films, and PET-MAD relaxed them, and then, with every mass set to 25 u, melted the middle of the stack at 5000 K, held it at 3200 K for 4.5 ps, cooled it to 1400 K in 9 ps and then to 100 K, and relaxed it. r²SCAN in VASP at 420 eV (PAW, Γ point, dipole correction) then relaxed it for up to 12 steps, towards 0.12 eV/Å. Atoms tagged 0 stayed where the potentials put them, and those tagged 2 moved as one body. A threshold shift is the vacuum step of a blank, which is the same stack with a layer of HfO₂, less this stack's. The learned potential is poor for open 4f shells, so it melted Lu in place of Yb, and only the DFT relaxation tells the two apart. There Yb is trivalent, with its 4f electrons held in the core, so their levels are left out of the gap. In trials with Tc alone, no chain of bonds joined the silica to the hafnia in 8 of 11 cells. The shift of such a cell is that of two separate faces with the oxide between them, and not of a bonded gate stack. Our DFT code has no PAW file of Eu, Gd or Yb with 4f in the core, so VASP calculated these cells. The undoped ones are our DFT code's.", "check_against_measurements": "This method missed its check: for six elements, differences between mean shifts were 0.32 V off, where 0.25 was allowed and predicting no change gives 0.44. That supports a large change's direction, and not its size. The other quantities are unchecked. No measured shift was compared for Tc. No measured shift was compared for Yb.", "limits": "There is no silicon channel, gate metal or fixed charge, and the layer was put at the interface by hand. The potentials have no explicit long-range electrostatics. PET-MAD's energies favour large dipoles more than r²SCAN's do, so it probably exaggerates differences between layers. The slab's free faces can set its gap. The melt's height is fixed by an assumed volume for each oxide, which the added thickness mostly repeats.", "note": "This is one small glass. Its step scatters from glass to glass by 0.6 to 1.2 V, depending on the layer, so only the mean of many is a prediction. A state's shares are of its weight inside VASP's PAW spheres, and another division would give other shares.", "zero_of_the_shifts": "The blank only adds HfO₂ to HfO₂, which should shift nothing, yet its vacuum step lies 0.26 ± 0.05 V from that of the stack with no layer, for an unknown cause. So the zero of these shifts is unsure by about that much, and those from the blank were mostly more negative than the measured ones.", "r2SCAN": {"vacuum_step_hafnia_less_silica_eV": -0.765, "slab_gap_eV": 1.439, "highest_filled_state_shares": {"Si": 0.0, "O": 0.95, "Hf": 0.05, "Tc": 0.0, "Yb": 0.0}, "lowest_empty_state_shares": {"Si": 0.0, "O": 0.39, "Hf": 0.03, "Tc": 0.57, "Yb": 0.01}, "threshold_shift_V": -1.018, "largest_force_left_eV_per_angstrom": 0.202, "dopants": {"Tc": {"effective_coordination_number": 3.99, "oxygen_bond_angstrom": 1.723, "share_of_its_oxygens_on_Si": 0.0, "share_of_its_oxygens_on_Hf": 0.35}, "Yb": {"effective_coordination_number": 5.11, "oxygen_bond_angstrom": 2.183, "share_of_its_oxygens_on_Si": 0.24, "share_of_its_oxygens_on_Hf": 0.48}}, "Si_O_Si_bridges": 45, "oxygens_on_one_Si": 6, "O_O_bonds": 0}, "structure_from_the_learned_potentials": {"cell_angstrom": [10.5, 10.5, 31.0], "elements": "Si Si Si O O Si O Si O O O O O Si O Si O Si O O O Si O O Si O O O O O Si Si Si O Si Si O Si O O O O Si O Si O O O O O Si Si O O O Si Si O O O Si O O Si O O O O O O O O O O Hf O Hf Hf Hf O O Hf O O O O O O Hf Hf O Hf Hf O O Hf Hf O O Hf Hf Hf O O O Hf O Hf O Hf Hf O O O O O Hf O O Hf O O O O O O O O O O Hf O O O O O Hf O O Hf O O O Hf Tc Yb O O O Yb O Tc Yb O O O O O O Tc O O O O O O O O Yb O O Tc", "tags": "0111111110000101010111011111001000110011111001111100000000010000100101112111222211211221122121221212212121112212111211221111212112112221212222211111111111111111111111111111", "positions_angstrom": [[6.223, 4.49, 6.693], [6.229, 4.311, 9.796], [8.448, 2.434, 10.622], [4.003, 2.953, 12.443], [2.64, 5.258, 18.465], [1.562, 5.648, 10.544], [1.175, 4.839, 9.229], [1.376, 7.826, 14.63], [1.872, 7.337, 16.1], [4.187, 0.811, 6.043], [7.568, 8.087, 6.144], [6.368, 3.982, 8.221], [7.666, 4.291, 5.945], [6.26, 8.268, 12.922], [9.73, 7.758, 7.626], [4.483, 1.472, 12.132], [4.166, 2.169, 8.237], [7.26, 0.401, 12.243], [9.373, 4.705, 7.88], [6.933, 4.291, 15.504], [2.337, 8.995, 14.022], [3.273, 9.447, 12.82], [4.89, 8.663, 6.498], [8.761, 0.288, 17.474], [9.679, 7.224, 11.48], [6.973, 5.696, 9.935], [8.673, 7.419, 10.252], [6.939, 10.285, 10.79], [3.679, 10.112, 8.336], [10.27, 10.38, 7.353], [7.496, 0.154, 9.328], [9.988, 9.17, 8.367], [6.169, 7.696, 6.953], [6.127, 0.39, 8.518], [7.07, 7.274, 9.998], [4.025, 4.486, 11.922], [9.416, 6.224, 5.596], [9.2, 7.764, 6.091], [9.716, 3.401, 10.292], [2.457, 4.816, 11.572], [8.169, 5.958, 18.909], [0.229, 8.454, 11.4], [1.545, 8.534, 10.434], [8.571, 9.499, 9.044], [10.389, 3.931, 8.892], [6.366, 7.718, 11.393], [8.365, 1.512, 9.299], [7.05, 3.24, 10.707], [2.177, 7.066, 10.141], [4.723, 8.749, 13.026], [9.216, 4.729, 6.25], [3.746, 9.859, 6.716], [6.428, 7.874, 8.577], [5.076, 3.48, 6.088], [2.205, 9.547, 6.176], [0.645, 10.102, 6.02], [0.906, 2.618, 6.35], [0.977, 9.071, 8.987], [0.717, 1.18, 5.548], [4.761, 4.463, 10.451], [3.995, 2.358, 6.617], [5.842, 6.102, 6.655], [2.51, 2.918, 6.225], [4.596, 0.791, 8.999], [5.985, 1.273, 12.693], [0.59, 2.769, 7.97], [10.373, 3.712, 5.674], [2.672, 9.287, 11.3], [10.183, 8.895, 5.325], [0.104, 5.85, 11.289], [8.708, 3.658, 13.398], [4.628, 5.383, 13.083], [9.751, 4.767, 23.853], [3.867, 3.946, 15.815], [2.569, 1.869, 21.411], [7.777, 6.238, 21.93], [1.002, 0.632, 24.146], [6.251, 8.541, 25.243], [2.747, 3.294, 25.245], [6.251, 10.014, 23.854], [0.9, 3.252, 21.438], [10.012, 2.092, 17.905], [6.25, 2.042, 23.66], [1.465, 6.56, 13.656], [5.807, 3.762, 19.403], [4.499, 1.997, 25.618], [1.0, 2.002, 25.618], [9.691, 2.866, 15.849], [4.121, 3.869, 18.37], [9.75, 3.296, 25.245], [2.752, 10.017, 23.86], [7.795, 4.079, 19.204], [6.247, 3.293, 25.245], [6.827, 9.038, 18.425], [1.001, 7.25, 25.619], [9.754, 8.545, 25.247], [1.26, 4.656, 19.925], [2.751, 2.045, 23.66], [0.936, 0.844, 17.353], [4.5, 0.63, 24.145], [4.498, 5.879, 24.139], [2.688, 0.28, 17.94], [6.254, 7.291, 23.656], [9.288, 8.821, 20.049], [7.996, 1.998, 25.616], [2.692, 7.323, 21.529], [10.114, 3.759, 19.099], [9.675, 2.154, 21.542], [8.001, 7.248, 25.612], [1.0, 5.884, 24.142], [2.143, 7.351, 18.027], [0.996, 4.444, 25.672], [2.666, 1.366, 15.401], [8.012, 2.701, 17.812], [8.072, 3.348, 21.047], [4.499, 4.439, 25.666], [9.321, 7.496, 18.623], [1.446, 8.741, 21.538], [9.756, 2.047, 23.662], [2.751, 8.543, 25.245], [6.445, 8.751, 21.395], [6.616, 0.997, 19.493], [1.092, 8.98, 18.579], [9.942, 1.178, 19.779], [7.999, 4.44, 25.668], [3.474, 7.472, 19.69], [9.753, 10.017, 23.858], [4.407, 1.171, 21.935], [8.079, 0.901, 22.061], [6.25, 4.764, 23.853], [8.735, 7.405, 14.951], [3.623, 8.997, 17.588], [4.502, 7.246, 25.612], [2.749, 7.294, 23.658], [9.761, 7.296, 23.659], [9.407, 5.614, 15.169], [7.999, 5.879, 24.141], [0.85, 0.771, 22.003], [2.747, 4.767, 23.857], [8.0, 0.629, 24.145], [4.503, 9.687, 25.67], [7.999, 9.689, 25.671], [1.003, 9.693, 25.675], [0.452, 9.87, 20.293], [6.31, 7.1, 21.57], [0.045, 5.133, 13.481], [1.455, 5.839, 21.576], [4.941, 6.006, 17.11], [6.037, 6.561, 19.953], [5.315, 5.628, 15.045], [1.37, 3.344, 16.95], [2.383, 3.015, 15.605], [6.357, 1.949, 21.458], [3.025, 3.397, 20.085], [10.383, 8.441, 14.723], [6.055, 0.545, 16.79], [8.517, 1.433, 11.941], [7.337, 9.54, 13.155], [4.43, 1.06, 10.56], [7.123, 0.213, 18.035], [1.522, 3.572, 14.217], [8.615, 7.895, 16.841], [3.719, 2.019, 17.803], [4.623, 6.431, 22.046], [7.522, 1.696, 14.822], [0.502, 6.439, 18.925], [3.481, 0.536, 12.951], [2.356, 0.533, 19.881], [5.161, 7.662, 18.297], [9.014, 6.871, 12.871], [6.609, 7.305, 14.217], [8.223, 3.208, 14.984]]}, "structure_after_r2SCAN": {"cell_angstrom": [10.5, 10.5, 31.0], "elements": "Si Si Si O O Si O Si O O O O O Si O Si O Si O O O Si O O Si O O O O O Si Si Si O Si Si O Si O O O O Si O Si O O O O O Si Si O O O Si Si O O O Si O O Si O O O O O O O O O O Hf O Hf Hf Hf O O Hf O O O O O O Hf Hf O Hf Hf O O Hf Hf O O Hf Hf Hf O O O Hf O Hf O Hf Hf O O O O O Hf O O Hf O O O O O O O O O O Hf O O O O O Hf O O Hf O O O Hf Tc Yb O O O Yb O Tc Yb O O O O O O Tc O O O O O O O O Yb O O Tc", "tags": "0111111110000101010111011111001000110011111001111100000000010000100101112111222211211221122121221212212121112212111211221111212112112221212222211111111111111111111111111111", "positions_angstrom": [[6.223, 4.49, 6.693], [6.21, 4.34, 9.787], [8.427, 2.472, 10.618], [4.118, 3.08, 12.437], [2.234, 5.821, 18.418], [1.512, 5.672, 10.599], [1.13, 4.885, 9.264], [1.238, 8.055, 14.597], [1.688, 7.774, 16.122], [4.187, 0.811, 6.043], [7.568, 8.087, 6.144], [6.368, 3.982, 8.221], [7.666, 4.291, 5.945], [6.191, 8.38, 12.858], [9.73, 7.758, 7.626], [4.478, 1.569, 12.117], [4.166, 2.169, 8.237], [7.261, 0.467, 12.247], [9.373, 4.705, 7.88], [6.601, 4.622, 15.416], [2.277, 9.106, 13.921], [3.219, 9.614, 12.756], [4.89, 8.663, 6.498], [8.358, 0.924, 17.365], [9.65, 7.289, 11.482], [6.989, 5.704, 9.954], [8.669, 7.433, 10.232], [6.971, 10.332, 10.797], [3.679, 10.112, 8.336], [10.27, 10.38, 7.353], [7.506, 0.169, 9.32], [9.988, 9.17, 8.367], [6.169, 7.696, 6.953], [6.127, 0.39, 8.518], [7.065, 7.283, 9.991], [4.015, 4.594, 11.892], [9.416, 6.224, 5.596], [9.2, 7.764, 6.091], [9.695, 3.429, 10.287], [2.429, 4.822, 11.579], [7.728, 6.608, 18.808], [0.208, 8.51, 11.399], [1.531, 8.578, 10.444], [8.571, 9.499, 9.044], [10.389, 3.931, 8.892], [6.34, 7.785, 11.357], [8.374, 1.527, 9.304], [7.003, 3.238, 10.682], [2.151, 7.096, 10.229], [4.685, 8.94, 12.924], [9.216, 4.729, 6.25], [3.746, 9.859, 6.716], [6.428, 7.874, 8.577], [5.076, 3.48, 6.088], [2.205, 9.547, 6.176], [0.645, 10.102, 6.02], [0.906, 2.618, 6.35], [0.977, 9.071, 8.987], [0.717, 1.18, 5.548], [4.738, 4.56, 10.413], [3.995, 2.358, 6.617], [5.842, 6.102, 6.655], [2.51, 2.918, 6.225], [4.596, 0.791, 8.999], [5.956, 1.279, 12.691], [0.59, 2.769, 7.97], [10.373, 3.712, 5.674], [2.641, 9.416, 11.238], [10.183, 8.895, 5.325], [0.073, 5.902, 11.376], [8.434, 4.005, 13.293], [4.561, 5.589, 13.005], [9.34, 5.45, 23.789], [3.606, 4.349, 15.731], [2.167, 2.494, 21.36], [7.394, 6.927, 21.893], [0.591, 1.315, 24.082], [5.84, 9.224, 25.179], [2.336, 3.977, 25.181], [5.84, 10.697, 23.79], [0.485, 3.871, 21.339], [9.599, 2.668, 17.907], [5.839, 2.725, 23.596], [1.355, 6.661, 13.806], [5.462, 4.311, 19.491], [4.088, 2.68, 25.554], [0.589, 2.685, 25.554], [9.324, 3.338, 15.837], [3.762, 4.49, 18.436], [9.339, 3.979, 25.182], [2.341, 10.7, 23.796], [7.436, 4.709, 19.175], [5.836, 3.976, 25.181], [6.405, 9.712, 18.114], [0.59, 7.933, 25.555], [9.342, 9.228, 25.183], [0.862, 5.27, 19.88], [2.34, 2.728, 23.596], [0.513, 1.423, 17.417], [4.089, 1.314, 24.081], [4.087, 6.562, 24.075], [2.294, 0.835, 17.88], [5.842, 7.974, 23.592], [8.933, 9.468, 19.881], [7.585, 2.681, 25.553], [2.304, 7.957, 21.476], [9.72, 4.404, 18.979], [9.269, 2.764, 21.512], [7.59, 7.931, 25.548], [0.589, 6.567, 24.079], [1.799, 7.927, 18.044], [0.585, 5.128, 25.608], [2.457, 1.639, 15.652], [7.584, 3.214, 17.898], [7.742, 4.021, 21.001], [4.088, 5.122, 25.602], [8.955, 8.088, 18.519], [1.076, 9.38, 21.432], [9.345, 2.73, 23.598], [2.34, 9.226, 25.181], [6.036, 9.407, 21.329], [6.236, 1.506, 19.513], [0.82, 9.606, 18.516], [9.533, 1.792, 19.756], [7.588, 5.123, 25.604], [3.142, 8.019, 19.646], [9.342, 10.7, 23.795], [4.005, 1.831, 21.892], [7.651, 1.59, 22.014], [5.838, 5.447, 23.789], [8.567, 7.733, 14.86], [3.302, 9.572, 17.573], [4.091, 7.929, 25.548], [2.338, 7.977, 23.594], [9.35, 7.979, 23.595], [9.167, 5.938, 15.204], [7.588, 6.562, 24.077], [0.449, 1.408, 21.949], [2.336, 5.45, 23.793], [7.589, 1.312, 24.082], [4.092, 10.37, 25.606], [7.588, 10.372, 25.607], [0.592, 10.376, 25.611], [0.088, 10.511, 20.194], [5.913, 7.759, 21.535], [-0.136, 5.302, 13.607], [1.065, 6.488, 21.499], [4.667, 6.42, 17.151], [5.666, 7.189, 19.935], [4.995, 5.977, 15.029], [1.068, 3.871, 16.812], [2.181, 3.326, 15.647], [5.939, 2.658, 21.374], [2.671, 4.062, 20.127], [10.255, 8.686, 14.557], [5.641, 1.448, 16.8], [8.504, 1.514, 11.969], [7.339, 9.594, 13.154], [4.442, 1.103, 10.556], [6.724, 0.93, 17.959], [1.37, 3.686, 14.17], [8.405, 8.422, 16.678], [3.261, 2.691, 17.819], [4.221, 7.08, 22.001], [7.281, 2.058, 14.741], [0.122, 7.063, 18.895], [3.396, 0.703, 12.922], [1.971, 1.185, 19.824], [4.841, 8.22, 18.2], [8.924, 7.017, 12.857], [6.465, 7.461, 14.186], [7.907, 3.591, 14.876]]}, "run_times": ["melt and quench of 2 cells with the learned potential PET-MAD, 64 runs (172 atoms): 3,918 to 6,129 s each on 4 vCPUs (AMD EPYC).", "r²SCAN relaxation in VASP, 125 runs (172 atoms): 1,512 to 23,569 s each on 16 vCPUs (AMD EPYC, Intel Xeon).", "HSE06 single point in VASP, 4 runs (172 atoms): 1,584 to 2,868 s each on 16 vCPUs (AMD EPYC).", "r²SCAN relaxation in VASP, with no result as it passed its time limit, 2 runs: 24,004 s each on 16 vCPUs (AMD EPYC)."]}